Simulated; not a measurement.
{"formula": "Ti4GeSi7", "space_group": "I2_12_12_1", "property": "dilute substitutional solute", "of": {"solute": "As"}, "method": {"name": "r²SCAN supercell, relaxed in a fixed cell and corrected for its strain", "program": "dft", "known_error": "In pure non-magnetic metals, plain r²SCAN missed 22 measured heats of solution by 0.13 eV on average and up to 0.5, 32 changes of volume by 0.6 Å³ and up to 3.8, with transition metals' the worst, and 18 bindings with a vacancy by 0.07 eV and up to 0.2, and all three heats at saturation were 0.3 to 0.7 eV too high; no compound was checked."}, "notes": ["No site between the atoms was calculated. Each relaxation kept its starting symmetry, so a lower form with less would have been missed. Zero-point motion and the entropy of vibrations are left out.", "An element's sites are numbered in the order in which the structure lists them."], "values": {"replaces": "Ge", "heat_of_solution_from_its_element_eV": -0.39, "chemical_potential_of_the_replaced_atom_for_that_heat_from_its_element_eV": 0.0, "heat_of_solution_at_saturation_eV": 0.19, "change_of_volume_Å3_per_solute_atom": -0.5}, "structure": {"cell": {"a": 8.28, "b": 8.553, "c": 9.618}, "sites": [["Ti", "4a", 0.2494, 0, 0.25], ["Ti", "4b", 0.25, 0.5006, 0], ["Ti", "4c", 0, 0.25, 0.3747], ["Ti", "4c", 0, 0.25, 0.8766], ["Ge", "4a", 0.5862, 0, 0.25], ["Si", "4a", 0.9164, 0, 0.25], ["Si", "8d", 0.0894, 0.0015, 0.0031], ["Si", "8d", 0.1624, 0.2509, 0.1257], ["Si", "8d", 0.1633, 0.2461, 0.6218]], "relaxed_in": "r²SCAN", "starting_structure": "an ordered model of a disordered alloy, made by putting other elements into a structure from the Materials Project or the Crystallography Open Database and relaxing it with the learned potential PET-OMat"}, "ground_state": {"method": "r²SCAN", "program": "dft", "energy_above_hull_meV_per_atom": 45, "magnetic_order": "none"}, "notes_on_the_results": {"notes": ["One atom of As took the place of one of Ge or Si or Ti in a supercell of 96 atoms that repeats every 11.9 Å, and the atoms were relaxed in the fixed cell. Each of nine unlike sites was calculated.", "Its heat of solution on Ge is −0.39 eV, counted from black As (space group Cmce, not its usual form), so dissolving it gives off heat. That is for the growth of the host that favours the solute most, with a chemical potential, counted from the element at 0 K, of 0.00 eV for Ge, in equilibrium with solid TiSi₂ from the Materials Project and solid TiSi from the Materials Project. It would be −0.16 eV on Si4, −0.15 eV on Si3, −0.14 eV on Si1, −0.12 eV on Si2, 3.09 eV on Ti2, 3.34 eV on Ti4, 3.63 eV on Ti3 and 3.64 eV on Ti1, in the growth that favours each. At saturation the heat on Ge is 0.19 eV, with chemical potentials, counted from the elements at 0 K, of −0.58 eV for As and 0.00 eV for Ge, in equilibrium with elemental Ge, solid TiSi₂ from the Materials Project and solid TiAs from the Materials Project. The higher that is, the less dissolves. The host lies 45 meV per atom above its competing phases, which set the chemical potentials. Its own atoms' are on average that much higher, and one element's may be several times that, which would shift the heats.", "Relaxing moves the nearest atoms: 5 Ti by 0.03 Å inwards on average; 5 Si by 0.04 Å outwards on average. By the cell's stress and the host's bulk modulus, each atom of As would shrink the crystal by 0.5 Å³, or 4% of a mean atom's volume. No moment was put on the solute."]}, "run_times": {"this_property": ["Choice of a supercell: 1 s on 16 vCPUs (AMD EPYC).", "r²SCAN single point (24 atoms, 500 k-points): 2.1 min on 4 vCPUs (Intel Xeon 6975P-C).", "r²SCAN single point, 2 runs (24 atoms, 500 k-points): 4 s each on one H100 GPU.", "r²SCAN single point, 18 runs (96 atoms): from 99 s (16 k-points, spin-polarised) to 8.3 min (5×5×5 k-mesh) on 16 vCPUs (AMD EPYC), summing to 72 min.", "r²SCAN relaxation in a fixed cell, 18 runs (96 atoms, 16 k-points): from 67 s (3 steps) to 2.9 min (5 steps) on 16 vCPUs (AMD EPYC), summing to 30 min.", "Together these used 27 vCPU-hours and 8 s of an H100.", "Its runs, timed or not, include those on the perfect crystal, but not any shared ones behind its elements' energies and its competing phases."]}}